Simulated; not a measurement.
{"formula": "LaCu2Ge2", "space_group": "P4/nmm", "property": "Bader charges", "method": {"name": "r²SCAN, with Bader's analysis of the density", "program": "our DFT code", "known_error": "In our tests on over 100 crystals, our DFT code's and VASP's mean charges of an element differed by 0.01 e in the median, and by about 0.3 e at most, in perchlorates, where our DFT code's match a calculation with all the electrons."}, "notes": ["Sites are numbered by element in the order of the structure's list, and are given only where an element's atoms differ by 0.05 e or more.", "A Bader charge is not an oxidation state: in a salt it's usually smaller, and in an alloy it also counts how the atoms share the space.", "Our own script averages the atoms' charges, and gives any maximum of the density on a bond between two like atoms of a non-metal or metalloid to those atoms.", "Electrons between the atoms, as in an electride, count as an atom's unless the density has a maximum there."], "caution": "The crystal's structure or ground state is in some doubt; see the notes after the results.", "values": {"mean_charges_e": {"La": 1.54, "Cu": -0.26, "Ge": -0.51}, "charges_of_unlike_sites_e": {"Cu1": -0.2, "Cu2": -0.32, "Ge1": -0.38, "Ge2": -0.64}, "mean_basin_volumes_Å3": {"La": 21.4, "Cu": 14.8, "Ge": 19.7}}, "structure": {"origin_choice": 2, "cell": {"a": 4.265, "c": 9.954}, "sites": [["La", "2c", 0.25, 0.25, 0.2469], ["Cu", "2a", 0.75, 0.25, 0], ["Cu", "2c", 0.25, 0.25, 0.6267], ["Ge", "2b", 0.75, 0.25, 0.5], ["Ge", "2c", 0.25, 0.25, 0.8721]], "relaxed_in": "r²SCAN", "starting_structure": "a calculated one from the Alexandria database"}, "ground_state": {"method": "r²SCAN", "program": "our DFT code", "energy_above_hull_meV_per_atom": 35, "magnetic_order": "none"}, "notes_on_the_results": {"notes": ["The remaining notes are on the crystal's structure and ground state.", "The crystal lies 35 meV per atom above another structure of this formula, one from the Materials Project in space group I4/mmm."]}, "run_times": {"this_property": ["Our DFT code, r²SCAN single point with Bader charges (10 atoms, 486 k-points): 33 s on 4 vCPUs (AMD EPYC)."]}}